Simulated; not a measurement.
{"formula": "C3H6O2", "space_group": "P2_1/c", "property": "band gap", "method": {"name": "HSE06, without phonons or spin–orbit coupling, but for the values that name the coupling", "program": "dft", "known_error": "In our tests on crystals of molecules or rare-gas atoms, HSE06's gap was 2 to 4.6 eV narrower than our G₀W₀'s and 3.8 narrower than one measured band gap, though 0.3 above one edge of absorption."}, "notes": ["Coordinates of k are in the reciprocal axes of the conventional cell."], "structure": {"cell": {"a": 3.803, "b": 8.885, "c": 10.681, "beta": 88.33}, "sites": [["C", "4e", 0.0683, 0.0844, 0.1431], ["C", "4e", 0.2135, 0.1849, 0.2441], ["C", "4e", 0.3308, 0.1013, 0.3569], ["H", "4e", -0.0218, 0.1522, 0.0653], ["H", "4e", 0.0166, 0.2335, 0.7776], ["H", "4e", 0.1523, 0.5171, 0.3209], ["H", "4e", 0.2682, 0.0066, 0.1065], ["H", "4e", 0.4091, 0.6201, 0.9925], ["H", "4e", 0.4339, 0.2535, 0.2092], ["O", "4e", 0.261, 0.5323, 0.8764], ["O", "4e", 0.4864, 0.6834, 0.0657]], "relaxed_in": "r²SCAN+rVV10", "starting_structure": "a measured one from the Crystallography Open Database"}, "values": {"band_gap_eV": 6.8, "gap_type": "indirect", "valence_top_at": "Γ", "conduction_bottom_at": "zone-boundary point k = (0.5, 0, 0)", "least_direct_gap_eV": 6.88, "least_direct_gap_at": "zone-boundary point k = (0.5, 0, 0)", "band_gap_with_spin_orbit_eV": 6.8}, "ground_state": {"method": "r²SCAN+rVV10", "program": "dft", "energy_above_hull_meV_per_atom": 90, "band_gap_eV": 5.47, "magnetic_order": "none"}, "notes_on_the_results": {"notes": ["Spin–orbit coupling doesn't change the gap in r²SCAN on this structure, and so is taken not to change HSE06's.", "The remaining notes are on the crystal's structure and ground state.", "Its volume ends 10% smaller than in the measured structure from which it began. The calculation leaves out thermal and zero-point expansion."]}, "run_times": {"this_property": ["HSE06 single point with band energies (44 atoms, 20 k-points, bands at 7 k-points): 14 s on 16 vCPUs (AMD EPYC).", "r²SCAN single point (44 atoms, 24 k-points): 12 s on 4 vCPUs (AMD EPYC).", "r²SCAN single point (44 atoms, 120 k-points): 9 s on 16 vCPUs (AMD EPYC).", "r²SCAN single point with band energies, 2 runs (44 atoms, 24 k-points): 6 s (bands at 20 k-points) and 12 s (bands at 87 k-points) on 16 vCPUs (AMD EPYC).", "r²SCAN+SOC single point with band energies (44 atoms, 24 k-points, with a search for the band edges over many further k-points): 20 s on 16 vCPUs (AMD EPYC).", "Together these used 17 vCPU-minutes.", "Of these, the runs added for a study of the band edges with spin–orbit coupling (methods run: r²SCAN, r²SCAN+SOC) used 13 vCPU-minutes.", "A calculation may also rest on runs that weren't added for it."]}}